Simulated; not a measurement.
{"formula": "Ba2BiTaO6", "space_group": "C2/m", "property": "refractive index and optical absorption", "method": {"name": "r²SCAN by independent particles, moved to HSE06's gap, without excitons, local fields, phonons or spin–orbit coupling", "program": "dft", "known_error": "In our tests on 54 crystals with direct gaps over 1.2 eV, it missed the refractive index measured below the gap by 3% on average, while Abbe numbers were about a quarter too high, and absorption near the edge was often only half the measured."}, "notes": ["If p, d or f levels of Bi form a band edge, spin–orbit coupling mixes them, which can shrink the spread between polarisations.", "The onsets share the error of HSE06's gap. In our tests on 25 oxides of early transition metals to which it gave 2 to 4 eV, HSE06 missed the measured gap, mostly an edge of absorption, by 0.4 eV on average, and was usually too wide.", "Coordinates of k are in the reciprocal axes of the conventional cell.", "The remaining notes are on the crystal's structure and ground state.", "With spin–orbit coupling a gap in r²SCAN is usually too narrow, so it needn't be nearer the real one than the gap without."], "caution": "Some of these results are doubtful; see the notes after them.", "values": {"refractive_index_at_long_wavelengths": 2.2, "electronic_permittivity": 4.83, "refractive_index_at_589_nm": 2.27, "refractive_index_at_589_nm_by_polarisation": {"along b": 2.27, "at 21° from a": 2.27, "at 15° from c": 2.28}, "birefringence_at_long_wavelengths": 0.017, "birefringence_at_589_nm": 0.015, "abbe_number": 21, "onset_of_direct_absorption_at_1_per_μm_eV": 3.68, "onset_above_band_gap_eV": 0.14, "onset_of_direct_absorption_at_10_per_μm_eV": 4.24, "direct_absorption_at_589_nm_per_μm": 0, "efficiency_of_an_ideal_solar_cell_0.5_μm_thick_by_direct_absorption_percent": 0.6}, "structure": {"cell": {"a": 10.462, "b": 6.046, "c": 6.109, "beta": 125.29}, "sites": [["Ba", "4i", 0.2489, 0, 0.7442], ["Bi", "2a", 0, 0, 0], ["Ta", "2d", 0, 0.5, 0.5], ["O", "4i", 0.2712, 0, 0.2072], ["O", "8j", 0.0347, 0.2678, 0.3073]], "relaxed_in": "r²SCAN", "starting_structure": "a calculated one from the Materials Project"}, "ground_state": {"method": "r²SCAN", "program": "dft", "energy_above_hull_meV_per_atom": 10, "magnetic_order": "none"}, "notes_on_the_results": {"notes": ["Every transition is moved up by 0.71 eV, which makes the least direct gap 3.60 eV, as in HSE06. The band gap in HSE06 is 3.54 eV, and without phonons nothing is absorbed between the two.", "The transition across r²SCAN's least direct gap, at the zone-boundary point k = (1, 0, −0.5), is allowed: its Kane energy 2|p|²/m is 1.6 eV, as a mean over polarisations.", "Some polarisation reaches 1 per μm at 3.63 eV, and at 3.86 eV all of them do, a spread of 0.23 eV.", "Up to 11 eV, the mean ε₂, smoothed, has peaks of 8.2 at 6.6 eV and 5.0 at 9.4 eV.", "Spin–orbit coupling, which is left out, narrows the least direct gap by 0.64 eV, and may move the onsets by as much. A solar cell's efficiency could be far from this one.", "The remaining notes are on the crystal's structure and ground state.", "Without spin–orbit coupling, a wide gap in r²SCAN of an oxide of Bi is typically within about 10% of the measured edge of absorption."]}, "run_times": {"this_property": ["HSE06 single point with band energies (10 atoms, 4×4×4 k-mesh, bands at 1 k-point): 40 s on 16 vCPUs (Intel Xeon).", "r²SCAN single point with independent-particle optics, 2 runs (10 atoms, 5×5×5 k-mesh): 15 s (1 k-point for the optics, 32 empty bands) and 6.1 min (49 empty bands) on 4 vCPUs (AMD EPYC).", "Together these used 36 vCPU-minutes."]}}